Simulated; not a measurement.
{"material": "amorphous In₃₅Si₃₀Sn₁₈Ga₁₇ oxide", "family": "amorphous oxide semiconductors", "design": {"base": "In", "second": "Si", "second_percent": 30, "third": "Sn", "third_percent": 18, "fourth": "Ga", "fourth_percent": 17}, "nominal_atomic_percent": {"Ga": 6.2, "In": 12.77, "O": 63.5, "Si": 10.95, "Sn": 6.57}, "method": "One cell of this glass, which learned potentials quenched from the melt and DFT then relaxed. One cell's values scatter about the glass's. Springs kept the hot anions from pairing. So fast a quench leaves more disorder than a real glass has, and the composition may really crystallise or unmix. VASP then calculated the cells in r²SCAN+rVV10 at one k-point, without spin. A cell counts as relaxed if no force is over 0.15 eV/Å. A learned potential proposes how the ions follow a strain or a field, and directions in which it slides are pinned. That can leave one cell's modulus a fifth too high. The moduli are Voigt's averages, an upper bound. Neighbours are counted within 1.32 times the cation's usual distance to its three nearest anions, and their means are over the cations. The mean bond length averages each kind of bond's median. The formation energy is from the elements' crystals and molecules, whose runs had their own cutoff and k-meshes, with no correction. The electrons' responses are plain r²SCAN's. The spectrum is of independent electrons on a finer mesh, with the empty bands raised by HSE06's shift. Tauc's line is fitted where α is 30,000 to 200,000 per cm, and no gap is given where it ends well below the cells' lowest transitions. The index is at 633 nm, from ε∞ in a finite field, with that spectrum's dispersion.", "check_against_measurements": {"summary": "Against measurements on dense films and bulk glasses of oxides and oxynitrides, this method's mean error, and its root-mean-square error in a change, were: density 1% low and 5% (45 cases); Young's modulus 18% low and 21% (29 cases); index 1% high and 3% (34 cases); dielectric constant κ 3% low and 37% (76 cases); Tauc gap 13% low and 23% (31 cases, and 1 with no value). Over amorphous materials of all sorts, they were 1% high and 2% for 50 bond lengths, and 1% high and 13% for 53 coordination numbers. No formation energy or thermal conductivity was compared.", "properties": {"density": {"bar": "met", "least_change_taken_as_resolved": "12%"}, "Young's modulus": {"bar": "missed, with an error in a change of 21% (23% among films), against a bar of 11% and 64% for predicting no change", "least_change_taken_as_resolved": "26%"}, "refractive index": {"bar": "missed, with an error in a change of 4.1% among films, against a bar of 3.5% and 19% for predicting no change", "least_change_taken_as_resolved": "7%"}, "dielectric constant κ": {"bar": "missed, with an error in a change of 37% (45% among films), against a bar of 15% and 90% for predicting no change", "least_change_taken_as_resolved": "57%"}, "mean bond length": {"bar": "missed, with an error in a change of 2.7% among films, against a bar of 2% and 22% for predicting no change", "least_change_taken_as_resolved": "4%"}, "mean coordination number": {"bar": "missed, with an error in a change of 13% (15% among films), against a bar of 10% and 69% for predicting no change", "least_change_taken_as_resolved": "17%"}}}, "atoms_in_the_cell": {"Ga": 7, "In": 13, "O": 64, "Si": 11, "Sn": 6}, "density_g_per_cm3": 5.22, "youngs_modulus_gpa": 106.686, "mean_coordination": 5.054, "mean_bond_length_angstrom": 1.971, "formation_energy_ev_per_atom": -2.171, "bulk_modulus_gpa": 93.462, "shear_modulus_gpa": 40.728, "failures": [], "structure_from_the_learned_potential": {"cubic_cell_side_angstrom": 10.876, "positions_angstrom": {"Ga": [[7.419, 0.6, 4.78], [2.451, 8.584, 2.11], [2.265, 5.586, 3.25], [3.172, 9.158, 7.948], [8.808, 2.372, 7.461], [6.21, 6.123, 6.238], [4.587, 7.775, 3.872]], "In": [[10.394, 0.068, 3.599], [0.659, 8.122, 5.303], [8.017, 8.137, 4.518], [4.075, 5.607, 8.968], [7.744, 0.165, 9.418], [0.548, 1.782, 8.626], [5.111, 3.481, 4.121], [9.366, 7.954, 8.077], [7.45, 5.274, 9.128], [0.024, 9.653, 0.093], [5.275, 8.399, 10.182], [1.313, 6.947, 9.68], [5.658, 0.404, 1.613]], "O": [[7.64, 9.431, 7.975], [5.707, 1.165, 8.554], [9.855, 10.844, 1.627], [8.782, 5.78, 7.606], [5.826, 4.331, 5.925], [2.742, 10.271, 9.416], [1.157, 1.536, 6.756], [2.27, 5.151, 10.158], [6.914, 2.341, 3.784], [9.434, 0.876, 8.257], [2.727, 3.366, 1.12], [1.052, 7.758, 0.85], [4.32, 1.607, 2.952], [6.082, 10.68, 3.527], [3.836, 0.852, 0.416], [1.838, 10.245, 1.258], [7.781, 6.078, 5.093], [9.737, 6.841, 3.672], [4.425, 6.721, 5.401], [3.4, 6.961, 2.611], [3.09, 5.354, 7.183], [0.412, 6.066, 8.004], [7.535, 1.752, 6.283], [8.525, 1.987, 10.467], [0.276, 3.389, 10.742], [2.403, 1.01, 4.452], [9.517, 7.594, 1.374], [5.065, 9.098, 8.093], [8.605, 6.963, 9.825], [5.146, 6.326, 10.722], [10.321, 5.113, 5.667], [4.912, 3.682, 8.824], [6.198, 10.317, 10.698], [6.067, 2.255, 0.514], [6.542, 8.033, 6.062], [2.363, 7.983, 6.674], [5.796, 4.552, 2.524], [6.246, 7.45, 3.216], [0.197, 8.615, 9.128], [9.27, 1.705, 4.248], [3.628, 9.345, 3.763], [7.458, 4.552, 0.223], [4.703, 1.982, 5.643], [6.966, 7.831, 0.771], [5.959, 6.251, 8.085], [2.472, 2.581, 9.524], [0.621, 10.259, 5.254], [2.987, 3.993, 3.784], [10.28, 3.511, 7.739], [3.064, 10.505, 6.473], [8.535, 2.671, 1.821], [3.92, 9.126, 0.784], [3.27, 7.64, 9.199], [0.558, 1.893, 2.547], [8.93, 4.305, 3.627], [6.0, 10.504, 6.002], [1.861, 6.354, 4.922], [0.703, 5.701, 2.338], [0.756, 8.383, 3.156], [9.67, 8.081, 6.068], [8.815, 9.441, 10.501], [0.421, 0.731, 10.356], [8.575, 10.073, 4.323], [7.478, 3.37, 8.263]], "Si": [[2.945, 6.512, 6.143], [3.015, 10.347, 0.118], [10.854, 7.161, 2.251], [8.417, 2.812, 3.471], [6.304, 9.299, 7.053], [1.883, 3.659, 10.656], [1.757, 0.414, 5.844], [9.221, 5.555, 4.576], [7.54, 2.957, 0.484], [8.467, 7.974, 0.199], [10.23, 5.103, 7.308]], "Sn": [[4.387, 0.199, 4.689], [4.494, 2.066, 9.865], [10.296, 1.796, 0.833], [5.888, 2.695, 7.148], [6.096, 6.159, 1.582], [2.457, 2.314, 2.801]]}}, "structure_relaxed_by_dft": {"cubic_cell_side_angstrom": 10.86, "positions_angstrom": {"Ga": [[7.396, 0.593, 4.784], [2.465, 8.584, 2.127], [2.264, 5.564, 3.231], [3.164, 9.146, 7.934], [8.8, 2.373, 7.46], [6.211, 6.118, 6.239], [4.594, 7.749, 3.865]], "In": [[10.388, 0.084, 3.599], [0.651, 8.106, 5.295], [8.002, 8.139, 4.486], [4.06, 5.608, 8.958], [7.736, 0.165, 9.405], [0.558, 1.773, 8.611], [5.106, 3.47, 4.13], [9.365, 7.952, 8.054], [7.449, 5.268, 9.118], [0.025, 9.651, 0.093], [5.264, 8.383, 10.164], [1.301, 6.957, 9.663], [5.653, 0.391, 1.614]], "O": [[7.635, 9.41, 7.963], [5.665, 1.16, 8.547], [9.832, 10.833, 1.627], [8.745, 5.758, 7.568], [5.834, 4.316, 5.934], [2.73, 10.276, 9.401], [1.196, 1.556, 6.749], [2.247, 5.159, 10.133], [6.906, 2.316, 3.788], [9.432, 0.863, 8.246], [2.741, 3.375, 1.112], [1.042, 7.747, 0.847], [4.328, 1.59, 2.944], [6.068, 10.629, 3.526], [3.824, 0.862, 0.431], [1.831, 10.238, 1.266], [7.765, 6.077, 5.073], [9.736, 6.832, 3.658], [4.42, 6.683, 5.39], [3.412, 6.934, 2.596], [3.073, 5.325, 7.177], [0.383, 6.097, 7.978], [7.525, 1.753, 6.283], [8.51, 1.991, 10.455], [0.263, 3.408, 10.747], [2.397, 0.987, 4.427], [9.493, 7.584, 1.382], [5.06, 9.084, 8.083], [8.634, 6.94, 9.805], [5.083, 6.309, 10.731], [10.303, 5.092, 5.648], [4.909, 3.692, 8.833], [6.195, 10.304, 10.682], [6.048, 2.262, 0.517], [6.514, 8.035, 6.025], [2.361, 7.96, 6.656], [5.816, 4.523, 2.534], [6.254, 7.433, 3.186], [0.21, 8.64, 9.095], [9.294, 1.73, 4.26], [3.612, 9.316, 3.758], [7.44, 4.564, 0.246], [4.685, 1.974, 5.642], [6.953, 7.79, 0.726], [5.953, 6.268, 8.093], [2.458, 2.586, 9.513], [0.608, 10.245, 5.264], [2.987, 3.969, 3.781], [10.274, 3.514, 7.747], [3.065, 10.475, 6.449], [8.518, 2.66, 1.825], [3.92, 9.12, 0.785], [3.256, 7.64, 9.191], [0.568, 1.897, 2.536], [8.9, 4.309, 3.604], [5.992, 10.505, 6.006], [1.852, 6.331, 4.906], [0.696, 5.676, 2.314], [0.767, 8.369, 3.153], [9.639, 8.067, 6.044], [8.807, 9.429, 10.478], [0.433, 0.744, 10.35], [8.573, 10.072, 4.308], [7.461, 3.358, 8.277]], "Si": [[2.936, 6.483, 6.13], [3.007, 10.342, 0.121], [10.846, 7.149, 2.234], [8.41, 2.806, 3.476], [6.298, 9.287, 7.042], [1.871, 3.672, 10.644], [1.758, 0.414, 5.832], [9.206, 5.551, 4.56], [7.524, 2.959, 0.493], [8.465, 7.958, 0.191], [10.207, 5.098, 7.287]], "Sn": [[4.379, 0.186, 4.69], [4.482, 2.079, 9.87], [10.278, 1.805, 0.835], [5.872, 2.683, 7.152], [6.083, 6.125, 1.566], [2.471, 2.298, 2.78]]}}, "run_times": ["melt and quench on the learned potential PET-MAD-S 1.6 (with VASP's single points, to correct its pressure), 6 runs (99 to 104 atoms): 3,013 to 6,318 s each on 16 vCPUs (AMD EPYC, Intel Xeon).", "r²SCAN+rVV10 relaxation in VASP, 6 runs (99 to 104 atoms): 968 to 8,436 s each on 16 vCPUs (AMD EPYC, Intel Xeon).", "r²SCAN response to a field in VASP, 4 runs (99 to 104 atoms): 2,046 to 2,713 s each on 16 vCPUs (AMD EPYC).", "r²SCAN+rVV10 force constants in VASP, 4 runs (99 to 104 atoms): 1,353 to 2,428 s each on 16 vCPUs (AMD EPYC, Intel Xeon).", "r²SCAN+rVV10 elastic constants in VASP, 6 runs (99 to 104 atoms): 2,534 to 3,708 s each on 16 vCPUs (AMD EPYC).", "HSE06 levels in VASP, 4 runs (99 to 104 atoms): 257 to 368 s each on 16 vCPUs (AMD EPYC, Intel Xeon).", "r²SCAN optical spectrum in VASP, 4 runs (99 to 104 atoms): 1,806 to 2,515 s each on 16 vCPUs (AMD EPYC, Intel Xeon)."]}